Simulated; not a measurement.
{"series": "the step X• + HF → X–F + H (X is the site's own atom), at the dangling bonds in a stack of HfO₂ on Si(001)", "what_changes": "the site", "about": "These values are gathered from the members' own records, and the series may have further members that aren't given here. A pair of members is compared in the methods that have both. The methods disagree on it if two put it in opposite orders, each by more than any stated margin, and it's otherwise too close to tell if one is within that margin. Signs are counted likewise. A percentage is null where the mean size is within the margin. Agreement between methods doesn't show that they're right.", "quantities": [{"quantity": "the barrier from the start, in eV", "methods_and_checks": ["Plane-wave PAW DFT, with waves that fade out about a cutoff of 510 eV and end at 561, the one k-point (¼, ¼, ¼) and 0.01 eV of Gaussian smearing. A learned potential proposed each route, and r²SCAN and HSE06 each relaxed its ends and its elastic band, unless a member's note says otherwise. The other hybrids are single points on HSE06's path, and the other functionals on r²SCAN's. Each member has its own lowest route, so the partner atoms can differ, as well as what the series changes. A route has a start and an end. Each is this route's own local minimum, with the reactants or the products side by side, and their lowest form can lie well under it. A site alone was relaxed once from the clean stack's structure, with no search for lower forms. Against 10 measured activation energies of H₂'s reaction with dangling bonds and of the H's loss, with zero-point terms, HSE06 was 0.35 eV off on average (16% of their size). That missed our marks, but beat predicting no change between like cases. The others' mean misses were: HISS 0.36 eV (17%), r²SCAN 0.39 eV (18%). At the Si and Ge of a channel, its barriers counted from H₂ in the gas were on average 0.33 eV too low (21%), and its energies to free an H atom 0.48 eV too high (18%). Some of the measured barriers count from H₂ dissolved in the oxide, which could move that first error by 0.1 eV (6%) either way. Those are all in Si, SiGe, SiC or SiO₂, and no other material's, passivant's or step's energy was checked."], "members": [{"member": "a dangling bond on Si, backed by three Si, at H124, 0.7 Å into the Si from interface 2, the lower (001) face of Si under HfO₂", "note": "In r²SCAN the H that is given off ends bonded to Si6 and Hf169, and not as a free atom. In r²SCAN the path passes a well of at least 0.24 eV, so it is more than one step, and only one of its tops was climbed. The hybrids' values are single points on r²SCAN's path. In r²SCAN another route's start, with the reactants placed otherwise, lies 0.29 eV under this one's, so the barrier from there is that much higher. In HSE06, HISS, r²SCAN, r²SCAN+rVV10 and RPBE throughout the step a carrier stays in the stack's own bands, or on atoms further from the site, so the reacting atoms have another charge than the cell's, and the energies have no correction.", "HSE06": 0.23, "HISS": 0.25, "r²SCAN": 0.14, "r²SCAN+rVV10": 0.15, "RPBE": 0.14}, {"member": "a dangling bond on Si, backed by two Si and one O, at H113, 0.4 Å into the Si from interface 1, the upper (001) face of Si under HfO₂", "note": "In HSE06 and r²SCAN the H that is given off ends bonded to Si89, and not as a free atom. In HSE06 and r²SCAN the program warned that an end may lie above its minimum, which would make the barrier from it too low. In HSE06 the path passes a well of at least 0.30 eV, so it is more than one step, and only one of its tops was climbed. In HSE06 the path dips at least 0.30 eV under its start on that side of the top, so the barrier from that dip is higher. In r²SCAN the path passes a well of at least 0.21 eV, so it is more than one step, and only one of its tops was climbed. In r²SCAN another route's start, with the reactants placed otherwise, lies 0.32 eV under this one's, so the barrier from there is that much higher.", "HSE06": 0.24, "HISS": 0.23, "LC-ωPBE": 0.25, "r²SCAN": 0.24, "r²SCAN+rVV10": 0.23, "RPBE": 0.23}], "agreement": {"margin": 0.05, "all methods": {"on_each_member's_sign": {"agree": 2, "disagree": 0}, "on_each_pair's_order": {"agree": 0, "disagree": 0, "too_close_to_tell": 1}}, "HISS against HSE06": {"on_each_member's_sign": {"agree": 2, "disagree": 0}, "on_each_pair's_order": {"agree": 0, "disagree": 0, "too_close_to_tell": 1}, "mean_difference": 0.005, "mean_absolute_difference_as_percent_of_the_mean_size": 6.4, "mean_absolute_difference_in_changes_between_members_as_percent_of_their_mean_size": null}, "r²SCAN against HSE06": {"on_each_member's_sign": {"agree": 2, "disagree": 0}, "on_each_pair's_order": {"agree": 0, "disagree": 0, "too_close_to_tell": 1}, "mean_difference": -0.045, "mean_absolute_difference_as_percent_of_the_mean_size": 19.1, "mean_absolute_difference_in_changes_between_members_as_percent_of_their_mean_size": null}, "r²SCAN+rVV10 against HSE06": {"on_each_member's_sign": {"agree": 2, "disagree": 0}, "on_each_pair's_order": {"agree": 0, "disagree": 0, "too_close_to_tell": 1}, "mean_difference": -0.045, "mean_absolute_difference_as_percent_of_the_mean_size": 19.1, "mean_absolute_difference_in_changes_between_members_as_percent_of_their_mean_size": null}, "RPBE against HSE06": {"on_each_member's_sign": {"agree": 2, "disagree": 0}, "on_each_pair's_order": {"agree": 0, "disagree": 0, "too_close_to_tell": 1}, "mean_difference": -0.05, "mean_absolute_difference_as_percent_of_the_mean_size": 21.3, "mean_absolute_difference_in_changes_between_members_as_percent_of_their_mean_size": null}}}, {"quantity": "the reverse barrier, in eV", "methods_and_checks": ["Plane-wave PAW DFT, with waves that fade out about a cutoff of 510 eV and end at 561, the one k-point (¼, ¼, ¼) and 0.01 eV of Gaussian smearing. A learned potential proposed each route, and r²SCAN and HSE06 each relaxed its ends and its elastic band, unless a member's note says otherwise. The other hybrids are single points on HSE06's path, and the other functionals on r²SCAN's. Each member has its own lowest route, so the partner atoms can differ, as well as what the series changes. A route has a start and an end. Each is this route's own local minimum, with the reactants or the products side by side, and their lowest form can lie well under it. A site alone was relaxed once from the clean stack's structure, with no search for lower forms. Against 10 measured activation energies of H₂'s reaction with dangling bonds and of the H's loss, with zero-point terms, HSE06 was 0.35 eV off on average (16% of their size). That missed our marks, but beat predicting no change between like cases. The others' mean misses were: HISS 0.36 eV (17%), r²SCAN 0.39 eV (18%). At the Si and Ge of a channel, its barriers counted from H₂ in the gas were on average 0.33 eV too low (21%), and its energies to free an H atom 0.48 eV too high (18%). Some of the measured barriers count from H₂ dissolved in the oxide, which could move that first error by 0.1 eV (6%) either way. Those are all in Si, SiGe, SiC or SiO₂, and no other material's, passivant's or step's energy was checked."], "members": [{"member": "a dangling bond on Si, backed by three Si, at H124, 0.7 Å into the Si from interface 2, the lower (001) face of Si under HfO₂", "note": "In r²SCAN the H that is given off ends bonded to Si6 and Hf169, and not as a free atom. In r²SCAN the path passes a well of at least 0.24 eV, so it is more than one step, and only one of its tops was climbed. The hybrids' values are single points on r²SCAN's path. In r²SCAN another route's start, with the reactants placed otherwise, lies 0.29 eV under this one's, so the barrier from there is that much higher. In HSE06, HISS, r²SCAN, r²SCAN+rVV10 and RPBE throughout the step a carrier stays in the stack's own bands, or on atoms further from the site, so the reacting atoms have another charge than the cell's, and the energies have no correction.", "HSE06": 1.1, "HISS": 1.28, "r²SCAN": 0.97, "r²SCAN+rVV10": 0.92, "RPBE": 0.95}, {"member": "a dangling bond on Si, backed by two Si and one O, at H113, 0.4 Å into the Si from interface 1, the upper (001) face of Si under HfO₂", "note": "In HSE06 and r²SCAN the H that is given off ends bonded to Si89, and not as a free atom. In HSE06 and r²SCAN the program warned that an end may lie above its minimum, which would make the barrier from it too low. In HSE06 the path passes a well of at least 0.30 eV, so it is more than one step, and only one of its tops was climbed. In HSE06 the path dips at least 0.30 eV under its start on that side of the top, so the barrier from that dip is higher. In r²SCAN the path passes a well of at least 0.21 eV, so it is more than one step, and only one of its tops was climbed. In r²SCAN another route's start, with the reactants placed otherwise, lies 0.32 eV under this one's, so the barrier from there is that much higher.", "HSE06": 1.24, "HISS": 1.26, "LC-ωPBE": 1.23, "r²SCAN": 1.34, "r²SCAN+rVV10": 1.31, "RPBE": 1.28}], "agreement": {"margin": 0.05, "all methods": {"on_each_member's_sign": {"agree": 2, "disagree": 0}, "on_each_pair's_order": {"agree": 0, "disagree": 0, "too_close_to_tell": 1}}, "HISS against HSE06": {"on_each_member's_sign": {"agree": 2, "disagree": 0}, "on_each_pair's_order": {"agree": 0, "disagree": 0, "too_close_to_tell": 1}, "mean_difference": 0.1, "mean_absolute_difference_as_percent_of_the_mean_size": 8.5, "mean_absolute_difference_in_changes_between_members_as_percent_of_their_mean_size": 114.3}, "r²SCAN against HSE06": {"on_each_member's_sign": {"agree": 2, "disagree": 0}, "on_each_pair's_order": {"agree": 1, "disagree": 0}, "mean_difference": -0.015, "mean_absolute_difference_as_percent_of_the_mean_size": 9.8, "mean_absolute_difference_in_changes_between_members_as_percent_of_their_mean_size": 164.3}, "r²SCAN+rVV10 against HSE06": {"on_each_member's_sign": {"agree": 2, "disagree": 0}, "on_each_pair's_order": {"agree": 1, "disagree": 0}, "mean_difference": -0.055, "mean_absolute_difference_as_percent_of_the_mean_size": 10.7, "mean_absolute_difference_in_changes_between_members_as_percent_of_their_mean_size": 178.6}, "RPBE against HSE06": {"on_each_member's_sign": {"agree": 2, "disagree": 0}, "on_each_pair's_order": {"agree": 1, "disagree": 0}, "mean_difference": -0.055, "mean_absolute_difference_as_percent_of_the_mean_size": 8.1, "mean_absolute_difference_in_changes_between_members_as_percent_of_their_mean_size": 135.7}}}, {"quantity": "the reaction energy, in eV", "methods_and_checks": ["Plane-wave PAW DFT, with waves that fade out about a cutoff of 510 eV and end at 561, the one k-point (¼, ¼, ¼) and 0.01 eV of Gaussian smearing. A learned potential proposed each route, and r²SCAN and HSE06 each relaxed its ends and its elastic band, unless a member's note says otherwise. The other hybrids are single points on HSE06's path, and the other functionals on r²SCAN's. Each member has its own lowest route, so the partner atoms can differ, as well as what the series changes. A route has a start and an end. Each is this route's own local minimum, with the reactants or the products side by side, and their lowest form can lie well under it. A site alone was relaxed once from the clean stack's structure, with no search for lower forms. Against 10 measured activation energies of H₂'s reaction with dangling bonds and of the H's loss, with zero-point terms, HSE06 was 0.35 eV off on average (16% of their size). That missed our marks, but beat predicting no change between like cases. The others' mean misses were: HISS 0.36 eV (17%), r²SCAN 0.39 eV (18%). At the Si and Ge of a channel, its barriers counted from H₂ in the gas were on average 0.33 eV too low (21%), and its energies to free an H atom 0.48 eV too high (18%). Some of the measured barriers count from H₂ dissolved in the oxide, which could move that first error by 0.1 eV (6%) either way. Those are all in Si, SiGe, SiC or SiO₂, and no other material's, passivant's or step's energy was checked."], "members": [{"member": "a dangling bond on Si, backed by three Si, at H124, 0.7 Å into the Si from interface 2, the lower (001) face of Si under HfO₂", "note": "In r²SCAN the H that is given off ends bonded to Si6 and Hf169, and not as a free atom. In r²SCAN the path passes a well of at least 0.24 eV, so it is more than one step, and only one of its tops was climbed. The hybrids' values are single points on r²SCAN's path. In r²SCAN another route's start, with the reactants placed otherwise, lies 0.29 eV under this one's, so the barrier from there is that much higher. In HSE06, HISS, r²SCAN, r²SCAN+rVV10 and RPBE throughout the step a carrier stays in the stack's own bands, or on atoms further from the site, so the reacting atoms have another charge than the cell's, and the energies have no correction.", "HSE06": -0.87, "HISS": -1.03, "r²SCAN": -0.83, "r²SCAN+rVV10": -0.77, "RPBE": -0.8}, {"member": "a dangling bond on Si, backed by two Si and one O, at H113, 0.4 Å into the Si from interface 1, the upper (001) face of Si under HfO₂", "note": "In HSE06 and r²SCAN the H that is given off ends bonded to Si89, and not as a free atom. In HSE06 and r²SCAN the program warned that an end may lie above its minimum, which would make the barrier from it too low. In HSE06 the path passes a well of at least 0.30 eV, so it is more than one step, and only one of its tops was climbed. In HSE06 the path dips at least 0.30 eV under its start on that side of the top, so the barrier from that dip is higher. In r²SCAN the path passes a well of at least 0.21 eV, so it is more than one step, and only one of its tops was climbed. In r²SCAN another route's start, with the reactants placed otherwise, lies 0.32 eV under this one's, so the barrier from there is that much higher.", "HSE06": -1.0, "HISS": -1.03, "LC-ωPBE": -0.99, "r²SCAN": -1.11, "r²SCAN+rVV10": -1.08, "RPBE": -1.04}], "agreement": {"margin": 0.05, "all methods": {"on_each_member's_sign": {"agree": 2, "disagree": 0}, "on_each_pair's_order": {"agree": 0, "disagree": 0, "too_close_to_tell": 1}}, "HISS against HSE06": {"on_each_member's_sign": {"agree": 2, "disagree": 0}, "on_each_pair's_order": {"agree": 0, "disagree": 0, "too_close_to_tell": 1}, "mean_difference": -0.095, "mean_absolute_difference_as_percent_of_the_mean_size": 10.2, "mean_absolute_difference_in_changes_between_members_as_percent_of_their_mean_size": 100.0}, "r²SCAN against HSE06": {"on_each_member's_sign": {"agree": 2, "disagree": 0}, "on_each_pair's_order": {"agree": 1, "disagree": 0}, "mean_difference": -0.035, "mean_absolute_difference_as_percent_of_the_mean_size": 8.0, "mean_absolute_difference_in_changes_between_members_as_percent_of_their_mean_size": 115.4}, "r²SCAN+rVV10 against HSE06": {"on_each_member's_sign": {"agree": 2, "disagree": 0}, "on_each_pair's_order": {"agree": 1, "disagree": 0}, "mean_difference": 0.01, "mean_absolute_difference_as_percent_of_the_mean_size": 9.6, "mean_absolute_difference_in_changes_between_members_as_percent_of_their_mean_size": 138.5}, "RPBE against HSE06": {"on_each_member's_sign": {"agree": 2, "disagree": 0}, "on_each_pair's_order": {"agree": 1, "disagree": 0}, "mean_difference": 0.015, "mean_absolute_difference_as_percent_of_the_mean_size": 5.9, "mean_absolute_difference_in_changes_between_members_as_percent_of_their_mean_size": 84.6}}}, {"quantity": "the reaction energy between the separated reactants and products, in eV", "methods_and_checks": ["Plane-wave PAW DFT, with waves that fade out about a cutoff of 510 eV and end at 561, the one k-point (¼, ¼, ¼) and 0.01 eV of Gaussian smearing. A learned potential proposed each route, and r²SCAN and HSE06 each relaxed its ends and its elastic band, unless a member's note says otherwise. The other hybrids are single points on HSE06's path, and the other functionals on r²SCAN's. Each member has its own lowest route, so the partner atoms can differ, as well as what the series changes. A route has a start and an end. Each is this route's own local minimum, with the reactants or the products side by side, and their lowest form can lie well under it. A site alone was relaxed once from the clean stack's structure, with no search for lower forms. Against 10 measured activation energies of H₂'s reaction with dangling bonds and of the H's loss, with zero-point terms, HSE06 was 0.35 eV off on average (16% of their size). That missed our marks, but beat predicting no change between like cases. The others' mean misses were: HISS 0.36 eV (17%), r²SCAN 0.39 eV (18%). At the Si and Ge of a channel, its barriers counted from H₂ in the gas were on average 0.33 eV too low (21%), and its energies to free an H atom 0.48 eV too high (18%). Some of the measured barriers count from H₂ dissolved in the oxide, which could move that first error by 0.1 eV (6%) either way. Those are all in Si, SiGe, SiC or SiO₂, and no other material's, passivant's or step's energy was checked."], "members": [{"member": "a dangling bond on Si, backed by three Si, at H124, 0.7 Å into the Si from interface 2, the lower (001) face of Si under HfO₂", "note": "In r²SCAN the H that is given off ends bonded to Si6 and Hf169, and not as a free atom. In r²SCAN the path passes a well of at least 0.24 eV, so it is more than one step, and only one of its tops was climbed. The hybrids' values are single points on r²SCAN's path. In r²SCAN another route's start, with the reactants placed otherwise, lies 0.29 eV under this one's, so the barrier from there is that much higher. In HSE06, HISS, r²SCAN, r²SCAN+rVV10 and RPBE throughout the step a carrier stays in the stack's own bands, or on atoms further from the site, so the reacting atoms have another charge than the cell's, and the energies have no correction.", "HSE06": -0.08, "HISS": -0.26, "LC-ωPBE": -0.36, "r²SCAN": -0.16, "r²SCAN+rVV10": -0.23, "RPBE": 0.3}, {"member": "a dangling bond on Si, backed by two Si and one O, at H113, 0.4 Å into the Si from interface 1, the upper (001) face of Si under HfO₂", "note": "In HSE06 and r²SCAN the H that is given off ends bonded to Si89, and not as a free atom. In HSE06 and r²SCAN the program warned that an end may lie above its minimum, which would make the barrier from it too low. In HSE06 the path passes a well of at least 0.30 eV, so it is more than one step, and only one of its tops was climbed. In HSE06 the path dips at least 0.30 eV under its start on that side of the top, so the barrier from that dip is higher. In r²SCAN the path passes a well of at least 0.21 eV, so it is more than one step, and only one of its tops was climbed. In r²SCAN another route's start, with the reactants placed otherwise, lies 0.32 eV under this one's, so the barrier from there is that much higher.", "HSE06": -0.15, "HISS": -0.27, "LC-ωPBE": -0.33, "r²SCAN": -0.24, "r²SCAN+rVV10": -0.32, "RPBE": 0.18}], "agreement": {"margin": 0.05, "all methods": {"on_each_member's_sign": {"agree": 0, "disagree": 2}, "on_each_pair's_order": {"agree": 0, "disagree": 0, "too_close_to_tell": 1}}, "HISS against HSE06": {"on_each_member's_sign": {"agree": 2, "disagree": 0}, "on_each_pair's_order": {"agree": 0, "disagree": 0, "too_close_to_tell": 1}, "mean_difference": -0.15, "mean_absolute_difference_as_percent_of_the_mean_size": 130.4, "mean_absolute_difference_in_changes_between_members_as_percent_of_their_mean_size": 85.7}, "LC-ωPBE against HSE06": {"on_each_member's_sign": {"agree": 2, "disagree": 0}, "on_each_pair's_order": {"agree": 0, "disagree": 0, "too_close_to_tell": 1}, "mean_difference": -0.23, "mean_absolute_difference_as_percent_of_the_mean_size": 200.0, "mean_absolute_difference_in_changes_between_members_as_percent_of_their_mean_size": 142.9}, "r²SCAN against HSE06": {"on_each_member's_sign": {"agree": 2, "disagree": 0}, "on_each_pair's_order": {"agree": 1, "disagree": 0}, "mean_difference": -0.085, "mean_absolute_difference_as_percent_of_the_mean_size": 73.9, "mean_absolute_difference_in_changes_between_members_as_percent_of_their_mean_size": 14.3}, "r²SCAN+rVV10 against HSE06": {"on_each_member's_sign": {"agree": 2, "disagree": 0}, "on_each_pair's_order": {"agree": 1, "disagree": 0}, "mean_difference": -0.16, "mean_absolute_difference_as_percent_of_the_mean_size": 139.1, "mean_absolute_difference_in_changes_between_members_as_percent_of_their_mean_size": 28.6}, "RPBE against HSE06": {"on_each_member's_sign": {"agree": 0, "disagree": 2}, "on_each_pair's_order": {"agree": 1, "disagree": 0}, "mean_difference": 0.355, "mean_absolute_difference_as_percent_of_the_mean_size": 308.7, "mean_absolute_difference_in_changes_between_members_as_percent_of_their_mean_size": 71.4}}}]}